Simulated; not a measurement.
{"formula": "CaSn3Cl8", "space_group": "R-3m", "property": "band gap", "method": {"name": "HSE06, without phonons or spin–orbit coupling, but for the values that name the coupling", "program": "dft", "known_error": "In our tests on 31 oxides and halides of Zn, Cd, Ga, In, Ge, Sn or Sb, HSE06's gap was nearly always narrower than the measured one, by 0.55 eV on average."}, "notes": ["The change that spin–orbit coupling makes to the gap is from HSE06 made self-consistent with it.", "Coordinates of k are in the reciprocal axes of the conventional cell."], "values": {"band_gap_eV": 3.38, "gap_type": "indirect", "valence_top_at": "zone-boundary point k = (0, 0.5, 1)", "conduction_bottom_at": "Γ", "least_direct_gap_eV": 3.8, "least_direct_gap_at": "zone-boundary point k = (0, 0, 1.5)", "band_gap_with_spin_orbit_eV": 3.33, "least_direct_gap_with_spin_orbit_eV": 3.75}, "structure": {"cell": {"a": 8.541, "c": 16.28}, "sites": [["Ca", "3a", 0, 0, 0], ["Sn", "9e", 0.5, 0, 0], ["Cl", "6c", 0, 0, 0.2461], ["Cl", "18h", 0.1612, 0.8388, 0.0851]], "relaxed_in": "r²SCAN+rVV10", "starting_structure": "a calculated one from the Alexandria database"}, "ground_state": {"method": "r²SCAN+rVV10", "program": "dft", "energy_above_hull_meV_per_atom": 73, "band_gap_eV": 2.76, "band_gap_with_spin_orbit_eV": 2.71, "magnetic_order": "none"}, "run_times": {"this_property": ["HSE06 single point (12 atoms, 32 k-points): 23 s on 16 vCPUs (Intel Xeon).", "HSE06 single point with band energies (12 atoms, 16 k-points, bands at 1 k-point): 11 s on 16 vCPUs (Intel Xeon).", "HSE06+SOC single point with band energies (12 atoms, 16 k-points, bands at 1 k-point): 99 s on 16 vCPUs (Intel Xeon).", "Together these used 35 vCPU-minutes."]}}